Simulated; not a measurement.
{"material": "YGe on AlN(0001)", "family": "contacts to nitride semiconductors", "design": {"semiconductor": "AlN", "face": "(0001)", "contact": "YGe"}, "name": "YGe on AlN(0001)", "semiconductor": "AlN", "semiconductor_face": "(0001)", "contact": "YGe", "contact_structure": "CrB type", "contact_space_group": "Cmcm", "spin": "none, so any magnetic order is left out", "terminating_element": null, "segregated_element": null, "method": "Periodic cells of alternating semiconductor and contact, each with two interfaces and its own orientation of the contact, which takes the strain. The learned potential PET-MAD chose each cell's endings and arrangement. Our DFT code then relaxed all but the semiconductor's middle in r²SCAN (PAW, 480 eV). A barrier joins r²SCAN's Fermi level to the bulk's HSE06 band edges through the electrostatic potential in that middle, with spin–orbit coupling in the valence edge. It is the named face's, and the interface energy is the mean of that face's and the opposite one's. The interface energy is against the bulk semiconductor and the strained contact, whose strain energy is the learned potential's, at the chemical potentials given, which are in the middle of any range that is left free, and against the pure element for any added atoms. That with no reservoir has each cell at the potentials that favour it least, of those that the two crystals allow. A relaxation has settled once its forces are under 0.12 eV/Å and the next step promises under 0.03 eV, or once they are under 0.35 eV/Å and two steps have gained under 0.03 eV.", "check_against_measurements": {"summary": "This method failed its comparison with measurements on such contacts. Against published electron barriers of 13 contacts on GaN and AlN, it was 1.16 eV off (root mean square), though studies of n-type and p-type layers differ by more than that among themselves. Within one study, the difference between two contacts was 1.00 eV off, which is worse than the 0.42 eV of predicting none. AlGaN₂, BN, most compounds and interface energies are unchecked. That comparison came before the search was made to favour stoichiometric faces, and a rerun of most of its cases was still worse than predicting none. The calculated gaps of GaN and AlN are 3.15 and 5.61 eV, against a measured 3.43 (Liu et al., MRS Proceedings) and 6.02 (Physical Review B 82, 075208, 2010). So these values are this method's, and aren't known to be a real contact's.", "properties": {}}, "notes": ["on this polar face the barrier is rough, as the potential's slope in the semiconductor's middle is followed in a straight line to the face", "every interface is clean and at 0 K; the search lets the outer 3 to 4 Å of each crystal mix, which for a reactive metal can take up most or all of the contact, as that may be only 11 Å thick", "the search is short and can miss the lowest arrangement, and the barriers have no image lowering or band bending", "the k-mesh is shifted to leave out the zone's centre, so states at a band's very edge aren't sampled; a negative barrier means that the Fermi level lies in the band, and its size is rough", "VASP supplied the band edges' small steps from the k-mesh to the true extrema, and the spin–orbit shift", "in choosing the cells, any more or less N than a stoichiometric face has was priced at whichever end of the semiconductor's range of chemical potentials favours it least", "the search could add or remove outer atoms, so the element that meets the contact needn't be the one that usually ends this face"], "electron_barrier_eV": 2.17, "hole_barrier_eV": 3.44, "hse06_band_gap_eV": 5.61, "interface_energy_J_per_m2": 1.8, "interface_energy_with_no_reservoir_J_per_m2": 2.0, "values_are": "means over the cells", "cells_without_a_result": 0, "barrier_standard_error_eV": 0.16, "barrier_standard_error_is": "from the 0.27 eV by which such a contact's cells usually scatter", "chemical_potentials_against_the_elements_eV": {"Al": -1.63, "N": -1.63, "Y": -1.0, "Ge": -1.0}, "cells": [{"contact_face": "(001)", "contact_strains_percent": [0.3, -3.4], "area_angstrom2": 66.8, "formula": "Al72Ge23N72Y24", "electron_barrier_eV": 2.14, "hole_barrier_eV": 3.47, "interface_energy_J_per_m2": 1.9, "rough_electron_barrier_at_the_opposite_face_eV": 2.85, "k_mesh": [4, 4, 1], "largest_force_eV_per_angstrom": 0.085, "relaxation_settled": true, "thickest_mixed_layer_angstrom": 0.0, "contact_atoms": 47, "contact_atoms_over_3.6_angstrom_from_the_semiconductors": 36, "structure_from_the_learned_potential": {"lattice_angstrom": [[-1.553, 8.069, 0.0], [-7.765, -2.69, 0.0], [-3.055, 0.477, 39.652]], "species": ["Y", "Y", "Ge", "Ge", "Y", "Ge", "Ge", "Y", "Y", "Y", "N", "N", "N", "N", "N", "N", "N", "N", "Al", "Al", "Al", "Al", "Al", "Al", "Al", "Al", "N", "N", "N", "N", "N", "N", "N", "N", "Al", "Al", "Al", "Al", "Al", "Al", "Al", "Al", "N", "N", "N", "N", "N", "N", "N", "N", "Al", "Al", "Al", "Al", "Al", "Al", "Al", "Al", "N", "N", "N", "N", "N", "N", "N", "N", "Al", "Al", "Al", "Al", "Al", "Al", "Al", "Al", "N", "N", "N", "N", "N", "N", "N", "N", "Al", "Al", "Al", "Al", "Al", "Al", "Al", "Al", "N", "N", "N", "N", "N", "N", "N", "N", "Al", "Al", "Al", "Al", "Al", "Al", "Al", "Al", "N", "N", "N", "N", "N", "N", "N", "N", "Al", "Al", "Al", "Al", "Al", "Al", "Al", "Al", "N", "N", "N", "N", "N", "N", "N", "N", "Al", "Al", "Al", "Al", "Al", "Al", "Al", "Al", "N", "N", "N", "N", "N", "N", "N", "N", "Al", "Al", "Al", "Al", "Al", "Al", "Al", "Al", "Ge", "Ge", "Ge", "Ge", "Y", "Y", "Y", "Y", "Ge", "Y", "Y", "Ge", "Ge", "Ge", "Ge", "Ge", "Y", "Y", "Y", "Y", "Y", "Y", "Ge", "Ge", "Ge", "Ge", "Ge", "Ge", "Y", "Y", "Y", "Y", "Y", "Y", "Ge", "Ge", "Ge"], "cartesian_positions_angstrom": [[-7.781, 0.351, -14.318], [-5.74, 3.888, -14.308], [-5.115, -1.13, -14.24], [-3.126, 2.318, -14.24], [-2.141, -0.548, -14.178], [-8.967, 3.392, -14.033], [-7.417, 2.504, -12.252], [-2.534, 4.03, -12.032], [-7.86, 5.587, -12.024], [-4.674, 0.909, -11.992], [-6.147, -0.024, -10.378], [-4.614, 2.637, -10.372], [-3.155, 0.026, -10.388], [-1.574, 2.786, -10.287], [-6.308, 5.346, -10.287], [-7.723, -2.678, -10.28], [-3.098, 5.332, -10.28], [-7.76, 2.682, -10.235], [-3.122, 7.179, -9.82], [-4.714, 4.462, -9.743], [-7.778, -0.844, -9.74], [-6.191, 1.774, -9.648], [-4.629, -0.95, -9.653], [-3.046, 1.792, -9.654], [-7.784, 4.45, -9.521], [-1.538, 4.509, -9.517], [-3.118, 7.177, -7.851], [-4.672, 4.471, -7.82], [-7.762, -0.881, -7.818], [-6.209, 1.789, -7.778], [-4.653, -0.909, -7.776], [-3.094, 1.792, -7.776], [-7.772, 4.462, -7.693], [-1.541, 4.496, -7.69], [-0.033, 0.01, -7.193], [-3.133, 5.4, -7.192], [-3.097, -0.007, -7.188], [-4.648, 2.694, -7.179], [-6.21, -0.015, -7.178], [-6.2, 5.372, -7.157], [-1.543, 2.68, -7.156], [-7.748, 2.678, -7.101], [-6.211, -0.004, -5.285], [-7.756, 2.683, -5.241], [-3.104, -0.003, -5.29], [-4.656, 2.689, -5.286], [-6.208, 5.378, -5.273], [-0.01, 0.003, -5.291], [-1.551, 2.685, -5.272], [-3.116, 5.385, -5.29], [-7.764, -0.899, -4.674], [-1.562, 4.483, -4.677], [-4.656, -0.897, -4.679], [-6.203, 1.786, -4.667], [-7.77, 4.488, -4.677], [-3.108, 7.173, -4.678], [-3.105, 1.789, -4.679], [-4.658, 4.481, -4.674], [-7.765, -0.897, -2.781], [-1.553, 4.483, -2.781], [-4.659, -0.897, -2.781], [-6.212, 1.793, -2.781], [-7.765, 4.483, -2.781], [-3.106, 7.173, -2.781], [-3.106, 1.793, -2.781], [-4.659, 4.483, -2.781], [-6.212, 0.0, -2.193], [-7.765, 2.69, -2.193], [-3.106, 0.0, -2.193], [-4.659, 2.69, -2.193], [-6.212, 5.38, -2.193], [0.0, 0.0, -2.193], [-1.553, 2.69, -2.193], [-3.106, 5.38, -2.193], [-6.212, 0.0, -0.294], [-7.765, 2.69, -0.294], [-3.106, 0.0, -0.294], [-4.659, 2.69, -0.294], [-6.212, 5.38, -0.294], [0.0, 0.0, -0.294], [-1.553, 2.69, -0.294], [-3.106, 5.38, -0.294], [-7.765, -0.897, 0.294], [-1.553, 4.483, 0.294], [-4.659, -0.897, 0.294], [-6.212, 1.793, 0.294], [-7.765, 4.483, 0.294], [-3.106, 7.173, 0.294], [-3.106, 1.793, 0.294], [-4.659, 4.483, 0.294], [-7.765, -0.897, 2.193], [-1.553, 4.483, 2.193], [-4.659, -0.897, 2.193], [-6.212, 1.793, 2.193], [-7.765, 4.483, 2.193], [-3.106, 7.173, 2.193], [-3.106, 1.793, 2.193], [-4.659, 4.483, 2.193], [-6.212, 0.0, 2.781], [-7.765, 2.69, 2.781], [-3.106, 0.0, 2.781], [-4.659, 2.69, 2.781], [-6.212, 5.38, 2.781], [0.0, 0.0, 2.781], [-1.553, 2.69, 2.781], [-3.106, 5.38, 2.781], [-6.216, -0.0, 4.688], [-7.762, 2.691, 4.699], [-3.106, -0.003, 4.699], [-4.662, 2.692, 4.69], [-6.213, 5.38, 4.695], [-0.001, 0.004, 4.688], [-1.546, 2.685, 4.696], [-3.109, 5.382, 4.69], [-7.755, -0.902, 5.274], [-1.557, 4.482, 5.247], [-4.669, -0.895, 5.256], [-6.208, 1.785, 5.262], [-7.772, 4.49, 5.257], [-3.097, 7.175, 5.261], [-3.108, 1.797, 5.248], [-4.66, 4.484, 5.26], [-1.562, 4.483, 7.154], [-3.112, 1.802, 7.155], [-4.678, -0.891, 7.173], [-7.78, 4.495, 7.174], [-4.661, 4.486, 7.191], [-3.087, 7.177, 7.189], [-6.203, 1.778, 7.192], [-7.745, -0.906, 7.219], [-3.112, 0.002, 7.68], [-7.77, 2.692, 7.683], [-1.552, 2.689, 7.703], [-6.227, 5.387, 7.711], [-3.099, 5.383, 7.732], [-4.656, 2.688, 7.736], [-6.205, 0.001, 7.799], [-9.312, 5.377, 7.799], [-3.129, 0.004, 9.557], [-7.782, 2.698, 9.56], [-1.559, 2.688, 9.595], [-6.234, 5.386, 9.626], [-3.102, 5.387, 9.688], [-4.657, 2.697, 9.699], [-9.316, 5.366, 9.843], [-6.194, 0.012, 9.845], [-3.083, 1.767, 10.186], [-1.526, 4.468, 10.186], [-4.691, 4.516, 10.169], [-4.587, -0.926, 10.27], [-7.712, 4.425, 10.271], [-3.205, 7.196, 10.268], [-6.274, 1.876, 10.279], [-7.833, -0.851, 10.359], [-2.258, 1.08, 12.524], [-8.338, 1.33, 12.526], [-4.891, 6.607, 12.599], [-6.668, 3.52, 12.609], [-5.612, 0.299, 13.185], [-1.562, 7.299, 13.197], [-3.488, 3.726, 13.279], [-5.972, 5.171, 15.144], [-6.99, -1.411, 15.222], [-2.383, 0.608, 15.32], [-7.998, 1.639, 15.324], [-2.836, 5.742, 15.343], [-4.901, 2.161, 15.347], [-6.399, 3.073, 17.269], [-4.369, 6.578, 17.275], [-0.725, 2.13, 17.22], [-8.982, 4.544, 17.298], [-5.386, 0.012, 17.304], [-3.302, 3.621, 17.305], [-2.201, 0.589, 19.331], [-7.894, 1.49, 19.322], [-5.825, 5.082, 19.356], [-4.784, 2.078, 19.382], [-2.707, 5.675, 19.382], [-6.849, -1.504, 19.393], [-6.309, 2.966, 21.32], [-4.231, 6.55, 21.358], [-0.625, 2.066, 21.315], [-8.883, 4.463, 21.39], [-5.255, -0.038, 21.382], [-3.198, 3.547, 21.383], [-2.082, 0.534, 23.448], [-7.791, 1.427, 23.345], [-5.715, 5.002, 23.448], [-4.641, 1.967, 23.442], [-2.59, 5.6, 23.414], [-6.681, -1.571, 23.447]]}, "structure_relaxed_in_r2scan": {"lattice_angstrom": [[-1.553, 8.069, 0.0], [-7.765, -2.69, 0.0], [-3.033, 0.46, 39.66]], "species": ["Y", "Y", "Ge", "Ge", "Y", "Ge", "Ge", "Y", "Y", "Y", "N", "N", "N", "N", "N", "N", "N", "N", "Al", "Al", "Al", "Al", "Al", "Al", "Al", "Al", "N", "N", "N", "N", "N", "N", "N", "N", "Al", "Al", "Al", "Al", "Al", "Al", "Al", "Al", "N", "N", "N", "N", "N", "N", "N", "N", "Al", "Al", "Al", "Al", "Al", "Al", "Al", "Al", "N", "N", "N", "N", "N", "N", "N", "N", "Al", "Al", "Al", "Al", "Al", "Al", "Al", "Al", "N", "N", "N", "N", "N", "N", "N", "N", "Al", "Al", "Al", "Al", "Al", "Al", "Al", "Al", "N", "N", "N", "N", "N", "N", "N", "N", "Al", "Al", "Al", "Al", "Al", "Al", "Al", "Al", "N", "N", "N", "N", "N", "N", "N", "N", "Al", "Al", "Al", "Al", "Al", "Al", "Al", "Al", "N", "N", "N", "N", "N", "N", "N", "N", "Al", "Al", "Al", "Al", "Al", "Al", "Al", "Al", "N", "N", "N", "N", "N", "N", "N", "N", "Al", "Al", "Al", "Al", "Al", "Al", "Al", "Al", "Ge", "Ge", "Ge", "Ge", "Y", "Y", "Y", "Y", "Ge", "Y", "Y", "Ge", "Ge", "Ge", "Ge", "Ge", "Y", "Y", "Y", "Y", "Y", "Y", "Ge", "Ge", "Ge", "Ge", "Ge", "Ge", "Y", "Y", "Y", "Y", "Y", "Y", "Ge", "Ge", "Ge"], "cartesian_positions_angstrom": [[-7.795, 0.349, -14.307], [-5.746, 3.9, -14.306], [-5.127, -1.145, -14.218], [-3.119, 2.335, -14.217], [-2.174, -0.529, -14.219], [-9.048, 3.443, -13.945], [-7.395, 2.487, -12.238], [-2.535, 4.048, -12.044], [-7.873, 5.574, -12.038], [-4.684, 0.918, -12.005], [-6.145, -0.017, -10.332], [-4.613, 2.638, -10.326], [-3.156, 0.031, -10.344], [-1.563, 2.784, -10.252], [-6.298, 5.342, -10.251], [-7.723, -2.675, -10.248], [-3.098, 5.337, -10.248], [-7.761, 2.687, -10.228], [-3.124, 7.184, -9.827], [-4.71, 4.462, -9.741], [-7.773, -0.842, -9.74], [-6.191, 1.779, -9.649], [-4.629, -0.951, -9.655], [-3.043, 1.797, -9.654], [-7.778, 4.454, -9.525], [-1.536, 4.509, -9.523], [-3.116, 7.178, -7.826], [-4.671, 4.469, -7.792], [-7.759, -0.88, -7.792], [-6.209, 1.79, -7.759], [-4.653, -0.906, -7.754], [-3.095, 1.793, -7.753], [-7.773, 4.465, -7.679], [-1.542, 4.499, -7.678], [-0.032, 0.011, -7.2], [-3.132, 5.401, -7.2], [-3.095, -0.006, -7.192], [-4.647, 2.692, -7.181], [-6.208, -0.012, -7.18], [-6.2, 5.374, -7.165], [-1.542, 2.682, -7.164], [-7.749, 2.681, -7.108], [-6.211, -0.002, -5.273], [-7.756, 2.685, -5.234], [-3.105, -0.001, -5.279], [-4.656, 2.69, -5.273], [-6.209, 5.379, -5.265], [-0.008, 0.004, -5.281], [-1.551, 2.688, -5.264], [-3.114, 5.385, -5.281], [-7.765, -0.898, -4.683], [-1.561, 4.484, -4.685], [-4.655, -0.897, -4.687], [-6.202, 1.788, -4.674], [-7.769, 4.49, -4.686], [-3.109, 7.174, -4.686], [-3.104, 1.79, -4.687], [-4.658, 4.484, -4.683], [-7.765, -0.897, -2.781], [-1.553, 4.483, -2.781], [-4.659, -0.897, -2.781], [-6.212, 1.793, -2.781], [-7.765, 4.483, -2.781], [-3.106, 7.173, -2.781], [-3.106, 1.793, -2.781], [-4.659, 4.483, -2.781], [-6.212, 0.0, -2.193], [-7.765, 2.69, -2.193], [-3.106, 0.0, -2.193], [-4.659, 2.69, -2.193], [-6.212, 5.38, -2.193], [0.0, 0.0, -2.193], [-1.553, 2.69, -2.193], [-3.106, 5.38, -2.193], [-6.212, 0.0, -0.294], [-7.765, 2.69, -0.294], [-3.106, 0.0, -0.294], [-4.659, 2.69, -0.294], [-6.212, 5.38, -0.294], [0.0, 0.0, -0.294], [-1.553, 2.69, -0.294], [-3.106, 5.38, -0.294], [-7.765, -0.897, 0.294], [-1.553, 4.483, 0.294], [-4.659, -0.897, 0.294], [-6.212, 1.793, 0.294], [-7.765, 4.483, 0.294], [-3.106, 7.173, 0.294], [-3.106, 1.793, 0.294], [-4.659, 4.483, 0.294], [-7.765, -0.897, 2.193], [-1.553, 4.483, 2.193], [-4.659, -0.897, 2.193], [-6.212, 1.793, 2.193], [-7.765, 4.483, 2.193], [-3.106, 7.173, 2.193], [-3.106, 1.793, 2.193], [-4.659, 4.483, 2.193], [-6.212, 0.0, 2.781], [-7.765, 2.69, 2.781], [-3.106, 0.0, 2.781], [-4.659, 2.69, 2.781], [-6.212, 5.38, 2.781], [0.0, 0.0, 2.781], [-1.553, 2.69, 2.781], [-3.106, 5.38, 2.781], [-6.214, 0.001, 4.68], [-7.759, 2.69, 4.69], [-3.104, -0.003, 4.69], [-4.66, 2.692, 4.681], [-6.212, 5.38, 4.687], [-0.001, 0.004, 4.68], [-1.543, 2.684, 4.688], [-3.107, 5.381, 4.681], [-7.752, -0.902, 5.284], [-1.555, 4.482, 5.254], [-4.668, -0.893, 5.263], [-6.204, 1.786, 5.274], [-7.772, 4.489, 5.262], [-3.095, 7.173, 5.271], [-3.107, 1.797, 5.255], [-4.657, 4.483, 5.268], [-1.558, 4.482, 7.144], [-3.109, 1.801, 7.146], [-4.677, -0.89, 7.162], [-7.779, 4.493, 7.159], [-4.658, 4.486, 7.178], [-3.09, 7.172, 7.182], [-6.197, 1.784, 7.187], [-7.741, -0.907, 7.205], [-3.111, 0.002, 7.703], [-7.766, 2.693, 7.706], [-1.546, 2.687, 7.723], [-6.224, 5.385, 7.727], [-3.097, 5.377, 7.766], [-4.648, 2.692, 7.773], [-6.205, 0.004, 7.827], [-9.314, 5.375, 7.822], [-3.131, 0.004, 9.561], [-7.778, 2.702, 9.564], [-1.558, 2.69, 9.585], [-6.242, 5.391, 9.612], [-3.098, 5.375, 9.697], [-4.641, 2.707, 9.712], [-9.325, 5.368, 9.81], [-6.203, 0.021, 9.822], [-3.063, 1.764, 10.211], [-1.509, 4.459, 10.212], [-4.708, 4.535, 10.236], [-4.6, -0.921, 10.274], [-7.719, 4.437, 10.278], [-3.21, 7.189, 10.301], [-6.266, 1.888, 10.312], [-7.844, -0.848, 10.412], [-2.2, 1.16, 12.534], [-8.397, 1.268, 12.545], [-4.9, 6.591, 12.572], [-6.68, 3.513, 12.592], [-5.652, 0.279, 13.22], [-1.579, 7.309, 13.233], [-3.549, 3.743, 13.307], [-6.006, 5.176, 15.151], [-7.018, -1.412, 15.246], [-2.402, 0.645, 15.327], [-8.045, 1.625, 15.343], [-2.878, 5.765, 15.353], [-4.948, 2.161, 15.357], [-6.453, 3.088, 17.285], [-4.427, 6.61, 17.27], [-0.778, 2.151, 17.26], [-9.024, 4.548, 17.318], [-5.421, 0.027, 17.319], [-3.342, 3.639, 17.316], [-2.207, 0.578, 19.349], [-7.89, 1.485, 19.337], [-5.821, 5.075, 19.367], [-4.776, 2.075, 19.418], [-2.705, 5.663, 19.422], [-6.855, -1.517, 19.419], [-6.314, 2.976, 21.35], [-4.259, 6.559, 21.36], [-0.634, 2.058, 21.341], [-8.897, 4.445, 21.427], [-5.263, -0.037, 21.394], [-3.194, 3.559, 21.426], [-2.065, 0.493, 23.478], [-7.757, 1.4, 23.384], [-5.674, 5.001, 23.479], [-4.614, 1.956, 23.43], [-2.504, 5.541, 23.448], [-6.656, -1.6, 23.437]]}}, {"contact_face": "(111)", "contact_strains_percent": [6.6, -3.3], "area_angstrom2": 66.8, "formula": "Al72Ge19N72Y20", "electron_barrier_eV": 2.07, "hole_barrier_eV": 3.54, "interface_energy_J_per_m2": 1.8, "rough_electron_barrier_at_the_opposite_face_eV": 2.8, "k_mesh": [4, 4, 1], "largest_force_eV_per_angstrom": 0.113, "relaxation_settled": true, "thickest_mixed_layer_angstrom": 0.0, "contact_atoms": 39, "contact_atoms_over_3.6_angstrom_from_the_semiconductors": 24, "structure_from_the_learned_potential": {"lattice_angstrom": [[-6.212, 0.0, 0.0], [3.106, -10.759, 0.0], [-1.845, 4.815, 36.828]], "species": ["Y", "Y", "Ge", "Ge", "Ge", "Ge", "Y", "Y", "Ge", "Y", "Y", "N", "N", "N", "N", "N", "N", "N", "N", "Al", "Al", "Al", "Al", "Al", "Al", "Al", "Al", "N", "N", "N", "N", "N", "N", "N", "N", "Al", "Al", "Al", "Al", "Al", "Al", "Al", "Al", "N", "N", "N", "N", "N", "N", "N", "N", "Al", "Al", "Al", "Al", "Al", "Al", "Al", "Al", "N", "N", "N", "N", "N", "N", "N", "N", "Al", "Al", "Al", "Al", "Al", "Al", "Al", "Al", "N", "N", "N", "N", "N", "N", "N", "N", "Al", "Al", "Al", "Al", "Al", "Al", "Al", "Al", "N", "N", "N", "N", "N", "N", "N", "N", "Al", "Al", "Al", "Al", "Al", "Al", "Al", "Al", "N", "N", "N", "N", "N", "N", "N", "N", "Al", "Al", "Al", "Al", "Al", "Al", "Al", "Al", "N", "N", "N", "N", "N", "N", "N", "N", "Al", "Al", "Al", "Al", "Al", "Al", "Al", "Al", "N", "N", "N", "N", "N", "N", "N", "N", "Al", "Al", "Al", "Al", "Al", "Al", "Al", "Al", "Ge", "Ge", "Ge", "Y", "Ge", "Y", "Y", "Y", "Y", "Ge", "Y", "Ge", "Y", "Y", "Ge", "Ge", "Ge", "Ge", "Y", "Y", "Y", "Y", "Ge", "Ge", "Ge", "Ge", "Y", "Y"], "cartesian_positions_angstrom": [[0.005, -7.9, -14.993], [-1.427, -2.468, -14.995], [-4.531, -3.013, -14.94], [-3.16, -8.414, -14.784], [-1.61, -9.541, -13.164], [-3.15, -4.241, -13.096], [0.217, -4.891, -12.608], [-4.48, -1.612, -12.271], [-1.482, -2.473, -12.156], [1.664, -10.137, -12.177], [-2.865, -7.113, -11.958], [1.638, -8.131, -10.498], [-3.104, -0.016, -10.39], [0.026, -5.353, -10.351], [-0.059, -0.038, -10.301], [-3.083, -5.468, -10.274], [-4.668, -2.629, -10.241], [-1.59, -7.99, -10.226], [-1.571, -2.708, -10.225], [-0.03, -8.936, -9.795], [-3.152, -3.653, -9.723], [1.539, -6.306, -9.699], [0.03, -3.575, -9.651], [-3.069, -9.004, -9.639], [-1.595, -0.913, -9.603], [-1.492, -6.227, -9.589], [-4.679, -0.837, -9.582], [0.015, -8.967, -7.856], [1.542, -6.297, -7.808], [-3.112, -3.598, -7.806], [-0.001, -3.587, -7.772], [-3.111, -8.978, -7.769], [-1.568, -0.906, -7.744], [-4.663, -0.872, -7.735], [-1.53, -6.259, -7.73], [-1.539, -8.073, -7.195], [-3.111, -5.386, -7.184], [1.546, -8.079, -7.181], [-4.652, -2.691, -7.175], [-1.567, -2.71, -7.161], [0.001, -10.734, -7.159], [0.017, -5.375, -7.147], [3.089, -10.759, -7.138], [-1.548, -8.076, -5.294], [-3.111, -5.383, -5.287], [-4.657, -2.69, -5.283], [1.55, -8.072, -5.288], [0.009, -5.378, -5.268], [-1.557, -2.697, -5.275], [-3.106, 0.008, -5.275], [-0.005, -0.002, -5.263], [-3.105, -8.964, -4.678], [1.556, -6.28, -4.673], [0.002, -3.585, -4.673], [-0.001, -8.963, -4.671], [-1.553, -6.279, -4.686], [-3.11, -3.592, -4.675], [-4.659, -0.897, -4.675], [-1.558, -0.9, -4.672], [-3.106, -8.966, -2.781], [1.553, -6.276, -2.781], [0.0, -3.586, -2.781], [0.0, -8.966, -2.781], [-1.553, -6.276, -2.781], [-3.106, -3.586, -2.781], [-4.659, -0.897, -2.781], [-1.553, -0.897, -2.781], [-1.553, -8.069, -2.193], [-3.106, -5.38, -2.193], [-4.659, -2.69, -2.193], [1.553, -8.069, -2.193], [0.0, -5.38, -2.193], [-1.553, -2.69, -2.193], [-3.106, 0.0, -2.193], [0.0, 0.0, -2.193], [-1.553, -8.069, -0.294], [-3.106, -5.38, -0.294], [-4.659, -2.69, -0.294], [1.553, -8.069, -0.294], [0.0, -5.38, -0.294], [-1.553, -2.69, -0.294], [-3.106, 0.0, -0.294], [0.0, 0.0, -0.294], [-3.106, -8.966, 0.294], [1.553, -6.276, 0.294], [0.0, -3.586, 0.294], [0.0, -8.966, 0.294], [-1.553, -6.276, 0.294], [-3.106, -3.586, 0.294], [-4.659, -0.897, 0.294], [-1.553, -0.897, 0.294], [-3.106, -8.966, 2.193], [1.553, -6.276, 2.193], [0.0, -3.586, 2.193], [0.0, -8.966, 2.193], [-1.553, -6.276, 2.193], [-3.106, -3.586, 2.193], [-4.659, -0.897, 2.193], [-1.553, -0.897, 2.193], [-1.553, -8.069, 2.781], [-3.106, -5.38, 2.781], [-4.659, -2.69, 2.781], [1.553, -8.069, 2.781], [0.0, -5.38, 2.781], [-1.553, -2.69, 2.781], [-3.106, 0.0, 2.781], [0.0, 0.0, 2.781], [-1.553, -8.065, 4.69], [-3.102, -5.378, 4.699], [-4.663, -2.697, 4.704], [1.557, -8.067, 4.7], [-0.002, -5.378, 4.69], [-1.554, -2.688, 4.691], [-3.104, -0.005, 4.7], [-0.006, 0.004, 4.686], [-3.098, -8.966, 5.258], [1.55, -6.268, 5.254], [-0.014, -3.592, 5.263], [-0.004, -8.964, 5.246], [-1.548, -6.274, 5.265], [-3.099, -3.584, 5.26], [-4.672, -0.895, 5.242], [-1.545, -0.902, 5.264], [-4.688, -0.893, 7.148], [-0.006, -8.969, 7.159], [1.549, -6.264, 7.173], [-3.093, -3.58, 7.191], [-3.085, -8.963, 7.188], [-0.029, -3.592, 7.193], [-1.541, -6.27, 7.196], [-1.536, -0.906, 7.208], [-3.125, -0.016, 7.667], [-4.674, -2.688, 7.677], [1.553, -8.07, 7.68], [-3.106, -5.382, 7.722], [-1.535, -8.055, 7.745], [-3.1, -10.745, 7.762], [0.008, -5.373, 7.772], [-1.557, -2.689, 7.783], [-4.682, -2.693, 9.55], [-3.156, -0.051, 9.552], [1.543, -8.104, 9.572], [-3.117, -5.393, 9.651], [-1.498, -8.026, 9.716], [0.033, -5.361, 9.741], [-3.101, -10.714, 9.774], [-1.586, -2.678, 9.881], [0.03, -9.05, 10.135], [-3.208, -3.619, 10.206], [1.577, -6.361, 10.234], [-3.098, -8.869, 10.25], [-4.656, -0.946, 10.257], [-1.612, -0.808, 10.27], [-1.557, -6.21, 10.307], [0.062, -3.556, 10.348], [-5.019, -2.307, 12.518], [0.281, -10.459, 12.533], [-3.559, -7.556, 12.544], [-1.874, -2.565, 12.888], [-1.89, -5.408, 12.933], [-0.403, -7.871, 12.985], [-3.026, -10.417, 13.265], [1.346, -4.997, 13.388], [-3.172, -7.559, 15.502], [-1.564, -1.649, 15.531], [-4.75, -2.212, 15.58], [0.04, -7.017, 15.592], [-1.585, -4.501, 16.069], [0.0, -9.881, 16.029], [-3.133, -10.362, 16.216], [-4.7, -4.973, 16.318], [-4.67, -0.961, 18.259], [-3.132, -6.344, 18.211], [-0.039, -6.889, 18.426], [-1.606, -1.51, 18.411], [-4.756, -3.748, 19.02], [-3.18, -9.15, 18.958], [-0.096, -9.699, 19.105], [-1.678, -4.327, 19.129], [-1.707, -0.261, 21.128], [-0.214, -5.587, 21.089], [-3.339, -6.172, 21.121], [-4.844, -0.814, 21.184]]}, "structure_relaxed_in_r2scan": {"lattice_angstrom": [[-6.212, 0.0, 0.0], [3.106, -10.759, 0.0], [-1.513, 4.645, 36.822]], "species": ["Y", "Y", "Ge", "Ge", "Ge", "Ge", "Y", "Y", "Ge", "Y", "Y", "N", "N", "N", "N", "N", "N", "N", "N", "Al", "Al", "Al", "Al", "Al", "Al", "Al", "Al", "N", "N", "N", "N", "N", "N", "N", "N", "Al", "Al", "Al", "Al", "Al", "Al", "Al", "Al", "N", "N", "N", "N", "N", "N", "N", "N", "Al", "Al", "Al", "Al", "Al", "Al", "Al", "Al", "N", "N", "N", "N", "N", "N", "N", "N", "Al", "Al", "Al", "Al", "Al", "Al", "Al", "Al", "N", "N", "N", "N", "N", "N", "N", "N", "Al", "Al", "Al", "Al", "Al", "Al", "Al", "Al", "N", "N", "N", "N", "N", "N", "N", "N", "Al", "Al", "Al", "Al", "Al", "Al", "Al", "Al", "N", "N", "N", "N", "N", "N", "N", "N", "Al", "Al", "Al", "Al", "Al", "Al", "Al", "Al", "N", "N", "N", "N", "N", "N", "N", "N", "Al", "Al", "Al", "Al", "Al", "Al", "Al", "Al", "N", "N", "N", "N", "N", "N", "N", "N", "Al", "Al", "Al", "Al", "Al", "Al", "Al", "Al", "Ge", "Ge", "Ge", "Y", "Ge", "Y", "Y", "Y", "Y", "Ge", "Y", "Ge", "Y", "Y", "Ge", "Ge", "Ge", "Ge", "Y", "Y", "Y", "Y", "Ge", "Ge", "Ge", "Ge", "Y", "Y"], "cartesian_positions_angstrom": [[0.122, -7.869, -14.958], [-1.319, -2.454, -14.96], [-4.472, -2.974, -14.901], [-3.068, -8.359, -14.755], [-1.55, -9.487, -13.102], [-3.109, -4.219, -13.065], [0.199, -4.901, -12.623], [-4.493, -1.596, -12.256], [-1.467, -2.456, -12.122], [1.678, -10.124, -12.241], [-2.856, -7.093, -11.962], [1.631, -8.118, -10.459], [-3.113, -0.016, -10.348], [0.025, -5.355, -10.314], [-0.049, -0.034, -10.267], [-3.082, -5.462, -10.208], [-4.67, -2.625, -10.204], [-1.584, -7.989, -10.179], [-1.573, -2.703, -10.192], [-0.022, -8.937, -9.804], [-3.155, -3.645, -9.721], [1.538, -6.305, -9.69], [0.027, -3.577, -9.654], [-3.073, -9.001, -9.647], [-1.591, -0.901, -9.612], [-1.492, -6.228, -9.572], [-4.68, -0.834, -9.569], [0.015, -8.966, -7.83], [1.54, -6.298, -7.778], [-3.114, -3.596, -7.778], [-0.003, -3.587, -7.75], [-3.113, -8.974, -7.751], [-1.568, -0.905, -7.728], [-4.663, -0.87, -7.708], [-1.528, -6.257, -7.699], [-1.538, -8.072, -7.205], [-3.113, -5.385, -7.192], [1.544, -8.079, -7.18], [-4.654, -2.689, -7.182], [-1.569, -2.707, -7.168], [0.003, -10.732, -7.164], [0.018, -5.373, -7.145], [3.087, -10.756, -7.146], [-1.55, -8.075, -5.284], [-3.112, -5.38, -5.277], [-4.658, -2.687, -5.274], [1.551, -8.071, -5.274], [0.01, -5.372, -5.252], [-1.557, -2.694, -5.266], [-3.106, 0.01, -5.265], [-0.007, -0.001, -5.255], [-3.104, -8.964, -4.686], [1.557, -6.278, -4.68], [0.002, -3.581, -4.68], [-0.002, -8.962, -4.679], [-1.553, -6.278, -4.696], [-3.11, -3.591, -4.684], [-4.658, -0.895, -4.685], [-1.559, -0.899, -4.68], [-3.106, -8.966, -2.781], [1.553, -6.276, -2.781], [0.0, -3.586, -2.781], [0.0, -8.966, -2.781], [-1.553, -6.276, -2.781], [-3.106, -3.586, -2.781], [-4.659, -0.897, -2.781], [-1.553, -0.897, -2.781], [-1.553, -8.069, -2.193], [-3.106, -5.38, -2.193], [-4.659, -2.69, -2.193], [1.553, -8.069, -2.193], [0.0, -5.38, -2.193], [-1.553, -2.69, -2.193], [-3.106, 0.0, -2.193], [0.0, 0.0, -2.193], [-1.553, -8.069, -0.294], [-3.106, -5.38, -0.294], [-4.659, -2.69, -0.294], [1.553, -8.069, -0.294], [0.0, -5.38, -0.294], [-1.553, -2.69, -0.294], [-3.106, 0.0, -0.294], [0.0, 0.0, -0.294], [-3.106, -8.966, 0.294], [1.553, -6.276, 0.294], [0.0, -3.586, 0.294], [0.0, -8.966, 0.294], [-1.553, -6.276, 0.294], [-3.106, -3.586, 0.294], [-4.659, -0.897, 0.294], [-1.553, -0.897, 0.294], [-3.106, -8.966, 2.193], [1.553, -6.276, 2.193], [0.0, -3.586, 2.193], [0.0, -8.966, 2.193], [-1.553, -6.276, 2.193], [-3.106, -3.586, 2.193], [-4.659, -0.897, 2.193], [-1.553, -0.897, 2.193], [-1.553, -8.069, 2.781], [-3.106, -5.38, 2.781], [-4.659, -2.69, 2.781], [1.553, -8.069, 2.781], [0.0, -5.38, 2.781], [-1.553, -2.69, 2.781], [-3.106, 0.0, 2.781], [0.0, 0.0, 2.781], [-1.552, -8.066, 4.682], [-3.104, -5.378, 4.683], [-4.66, -2.696, 4.694], [1.558, -8.066, 4.685], [-0.001, -5.382, 4.682], [-1.554, -2.685, 4.678], [-3.1, -0.002, 4.69], [-0.005, 0.006, 4.68], [-3.1, -8.963, 5.274], [1.555, -6.272, 5.271], [-0.015, -3.593, 5.266], [0.002, -8.96, 5.262], [-1.554, -6.275, 5.277], [-3.093, -3.59, 5.272], [-4.667, -0.892, 5.251], [-1.543, -0.902, 5.277], [-4.678, -0.888, 7.141], [0.008, -8.965, 7.159], [1.553, -6.269, 7.171], [-3.085, -3.589, 7.182], [-3.092, -8.962, 7.182], [-0.029, -3.59, 7.166], [-1.555, -6.275, 7.181], [-1.534, -0.907, 7.199], [-3.115, -0.01, 7.7], [-4.669, -2.695, 7.671], [1.559, -8.063, 7.751], [-3.109, -5.386, 7.787], [-1.534, -8.059, 7.772], [-3.096, -10.741, 7.789], [-0.001, -5.379, 7.771], [-1.551, -2.692, 7.816], [-4.682, -2.711, 9.513], [-3.143, -0.046, 9.57], [1.559, -8.086, 9.641], [-3.122, -5.389, 9.702], [-1.494, -8.046, 9.682], [0.0, -5.367, 9.667], [-3.088, -10.718, 9.748], [-1.56, -2.675, 9.855], [0.033, -9.051, 10.204], [-3.203, -3.596, 10.28], [1.527, -6.313, 10.346], [-3.077, -8.871, 10.315], [-4.652, -0.97, 10.21], [-1.59, -0.804, 10.294], [-1.54, -6.235, 10.342], [0.07, -3.602, 10.297], [-4.706, -2.409, 12.405], [0.722, -10.5, 12.624], [-2.914, -7.693, 12.705], [-1.641, -2.582, 12.888], [-1.492, -5.466, 12.949], [0.254, -7.824, 13.023], [-2.512, -10.483, 13.349], [1.775, -5.061, 13.38], [-2.656, -7.611, 15.57], [-1.037, -1.78, 15.527], [-4.242, -2.314, 15.641], [0.572, -7.125, 15.684], [-1.112, -4.623, 16.111], [0.562, -10.0, 16.068], [-2.568, -10.414, 16.24], [-4.243, -5.048, 16.333], [-4.146, -1.109, 18.313], [-2.63, -6.488, 18.304], [0.448, -6.99, 18.51], [-1.102, -1.627, 18.438], [-4.296, -3.882, 19.064], [-2.678, -9.289, 18.992], [0.388, -9.795, 19.125], [-1.221, -4.426, 19.172], [-1.219, -0.446, 21.173], [0.28, -5.772, 21.222], [-2.868, -6.312, 21.172], [-4.358, -0.937, 21.233]]}}, {"contact_face": "(110)", "contact_strains_percent": [4.7, -6.9], "area_angstrom2": 66.8, "formula": "Al72Ge21N72Y24", "electron_barrier_eV": 2.3, "hole_barrier_eV": 3.31, "interface_energy_J_per_m2": 1.7, "rough_electron_barrier_at_the_opposite_face_eV": 1.69, "k_mesh": [6, 2, 1], "largest_force_eV_per_angstrom": 0.088, "relaxation_settled": true, "thickest_mixed_layer_angstrom": 0.0, "contact_atoms": 45, "contact_atoms_over_3.6_angstrom_from_the_semiconductors": 33, "structure_from_the_learned_potential": {"lattice_angstrom": [[0.0, 5.38, 0.0], [-12.424, 0.0, 0.0], [3.655, 0.644, 38.121]], "species": ["Ge", "Ge", "Ge", "Ge", "Ge", "Ge", "Y", "Y", "Y", "Y", "Y", "Y", "N", "N", "N", "N", "N", "N", "N", "N", "Al", "Al", "Al", "Al", "Al", "Al", "Al", "Al", "N", "N", "N", "N", "N", "N", "N", "N", "Al", "Al", "Al", "Al", "Al", "Al", "Al", "Al", "N", "N", "N", "N", "N", "N", "N", "N", "Al", "Al", "Al", "Al", "Al", "Al", "Al", "Al", "N", "N", "N", "N", "N", "N", "N", "N", "Al", "Al", "Al", "Al", "Al", "Al", "Al", "Al", "N", "N", "N", "N", "N", "N", "N", "N", "Al", "Al", "Al", "Al", "Al", "Al", "Al", "Al", "N", "N", "N", "N", "N", "N", "N", "N", "Al", "Al", "Al", "Al", "Al", "Al", "Al", "Al", "N", "N", "N", "N", "N", "N", "N", "N", "Al", "Al", "Al", "Al", "Al", "Al", "Al", "Al", "N", "N", "N", "N", "N", "N", "N", "N", "Al", "Al", "Al", "Al", "Al", "Al", "Al", "Al", "N", "N", "N", "N", "N", "N", "N", "N", "Al", "Al", "Al", "Al", "Al", "Al", "Al", "Al", "Ge", "Ge", "Ge", "Y", "Y", "Y", "Y", "Y", "Y", "Ge", "Ge", "Ge", "Ge", "Ge", "Ge", "Y", "Y", "Y", "Y", "Y", "Y", "Ge", "Ge", "Ge", "Ge", "Ge", "Ge", "Y", "Y", "Y", "Y", "Y", "Y"], "cartesian_positions_angstrom": [[-8.881, 0.038, -14.512], [-0.54, 0.05, -14.504], [-4.706, 0.356, -14.369], [-10.911, 3.644, -14.135], [-6.906, 3.663, -13.976], [-2.52, 3.679, -13.963], [-10.91, 1.039, -12.628], [-6.977, 1.102, -12.556], [-2.447, 1.114, -12.554], [-4.736, 3.95, -12.125], [-0.351, 3.697, -12.043], [-9.04, 3.682, -12.042], [-10.874, 2.645, -10.489], [-0.024, 5.325, -10.394], [-9.297, 5.319, -10.398], [-6.159, 0.029, -10.387], [-7.75, 2.662, -10.366], [-3.158, 0.046, -10.369], [-1.571, 2.675, -10.345], [-4.657, 2.788, -10.193], [-0.02, 1.731, -9.717], [-9.303, 1.724, -9.722], [-10.876, 4.452, -9.703], [-7.672, 4.493, -9.667], [-1.648, 4.507, -9.652], [-6.183, 1.824, -9.654], [-3.134, 1.837, -9.639], [-4.652, 4.593, -9.508], [-12.418, 1.778, -7.838], [-9.324, 1.776, -7.843], [-10.871, 4.46, -7.836], [-7.753, 4.483, -7.806], [-1.565, 4.488, -7.794], [-6.216, 1.792, -7.777], [-3.102, 1.796, -7.766], [-4.659, 4.517, -7.688], [-10.871, 2.67, -7.193], [-9.322, 5.369, -7.19], [-12.418, 5.371, -7.185], [-7.776, 2.682, -7.181], [-1.542, 2.686, -7.175], [-4.661, 2.692, -7.144], [-6.23, 0.018, -7.119], [-3.091, 0.02, -7.113], [-9.323, -0.004, -5.308], [-10.87, 2.685, -5.308], [-6.224, 5.383, -5.259], [-7.775, 2.689, -5.298], [-3.096, 5.383, -5.255], [-4.661, 2.687, -5.272], [0.006, -0.003, -5.304], [-1.543, 2.69, -5.293], [-10.87, 4.478, -4.676], [0.004, 1.79, -4.673], [-7.774, 4.48, -4.666], [-9.321, 1.788, -4.674], [-4.66, 4.484, -4.662], [-6.219, 1.799, -4.662], [-1.544, 4.48, -4.665], [-3.101, 1.8, -4.661], [-10.871, 4.483, -2.781], [0.0, 1.793, -2.781], [-7.765, 4.483, -2.781], [-9.318, 1.793, -2.781], [-4.659, 4.483, -2.781], [-6.212, 1.793, -2.781], [-1.553, 4.483, -2.781], [-3.106, 1.793, -2.781], [-9.318, 0.0, -2.193], [-10.871, 2.69, -2.193], [-6.212, 5.38, -2.193], [-7.765, 2.69, -2.193], [-3.106, 5.38, -2.193], [-4.659, 2.69, -2.193], [0.0, 0.0, -2.193], [-1.553, 2.69, -2.193], [-9.318, 0.0, -0.294], [-10.871, 2.69, -0.294], [-6.212, 5.38, -0.294], [-7.765, 2.69, -0.294], [-3.106, 5.38, -0.294], [-4.659, 2.69, -0.294], [0.0, 0.0, -0.294], [-1.553, 2.69, -0.294], [-10.871, 4.483, 0.294], [0.0, 1.793, 0.294], [-7.765, 4.483, 0.294], [-9.318, 1.793, 0.294], [-4.659, 4.483, 0.294], [-6.212, 1.793, 0.294], [-1.553, 4.483, 0.294], [-3.106, 1.793, 0.294], [-10.871, 4.483, 2.193], [0.0, 1.793, 2.193], [-7.765, 4.483, 2.193], [-9.318, 1.793, 2.193], [-4.659, 4.483, 2.193], [-6.212, 1.793, 2.193], [-1.553, 4.483, 2.193], [-3.106, 1.793, 2.193], [-9.318, 0.0, 2.781], [-10.871, 2.69, 2.781], [-6.212, 5.38, 2.781], [-7.765, 2.69, 2.781], [-3.106, 5.38, 2.781], [-4.659, 2.69, 2.781], [0.0, 0.0, 2.781], [-1.553, 2.69, 2.781], [-9.317, 0.006, 4.701], [-10.869, 2.692, 4.694], [-6.219, 5.385, 4.694], [-7.767, 2.691, 4.694], [-3.106, 5.38, 4.698], [-4.663, 2.681, 4.681], [0.007, 0.004, 4.694], [-1.548, 2.682, 4.681], [-10.866, 4.482, 5.267], [0.006, 1.799, 5.268], [-7.768, 4.481, 5.267], [-9.318, 1.801, 5.273], [-4.669, 4.472, 5.236], [-6.218, 1.799, 5.268], [-1.543, 4.472, 5.235], [-3.106, 1.805, 5.253], [-4.667, 4.457, 7.136], [-1.543, 4.456, 7.135], [-10.87, 4.482, 7.19], [-7.765, 4.483, 7.19], [-3.106, 1.813, 7.181], [-9.316, 1.81, 7.205], [-12.415, 1.805, 7.202], [-6.22, 1.804, 7.202], [-3.105, 5.363, 7.617], [-6.194, 5.374, 7.708], [-0.017, 5.374, 7.705], [-9.318, 0.011, 7.734], [-1.545, 2.691, 7.759], [-4.667, 2.691, 7.759], [-10.862, 2.701, 7.784], [-7.771, 2.702, 7.785], [-3.105, 5.341, 9.473], [-6.147, 5.361, 9.606], [-0.066, 5.359, 9.603], [-9.318, 0.014, 9.644], [-10.855, 2.716, 9.773], [-7.779, 2.717, 9.773], [-1.546, 2.673, 9.772], [-4.667, 2.673, 9.773], [-3.107, 1.688, 10.193], [-10.902, 4.555, 10.22], [-7.736, 4.555, 10.222], [-4.599, 4.51, 10.224], [-1.614, 4.51, 10.229], [-12.395, 1.726, 10.298], [-6.242, 1.726, 10.307], [-9.317, 1.743, 10.373], [-3.123, 0.216, 12.321], [-11.299, 0.486, 12.396], [-7.363, 0.489, 12.398], [-11.368, 3.145, 13.364], [-7.294, 3.147, 13.368], [-3.125, 3.003, 13.357], [-5.203, 0.457, 14.45], [-1.041, 0.456, 14.441], [-9.331, 0.518, 14.578], [-9.333, 3.281, 15.57], [-1.052, 3.244, 15.518], [-5.191, 3.244, 15.527], [-7.23, 1.71, 16.249], [-11.446, 1.713, 16.241], [-3.12, 1.68, 16.21], [-7.248, 4.49, 17.376], [-11.428, 4.494, 17.37], [-3.114, 4.471, 17.352], [-9.353, 1.894, 18.423], [-1.063, 1.904, 18.425], [-5.16, 1.884, 18.426], [-9.369, 4.689, 19.589], [-1.057, 4.709, 19.601], [-5.158, 4.68, 19.588], [-7.264, 3.081, 20.154], [-11.427, 3.117, 20.196], [-3.104, 3.113, 20.198], [-7.265, 0.481, 21.352], [-11.44, 0.534, 21.457], [-3.086, 0.528, 21.458], [-9.332, 3.222, 22.338], [-1.05, 3.393, 22.422], [-5.194, 3.211, 22.33]]}, "structure_relaxed_in_r2scan": {"lattice_angstrom": [[0.0, 5.38, 0.0], [-12.424, 0.0, 0.0], [3.653, 0.593, 38.132]], "species": ["Ge", "Ge", "Ge", "Ge", "Ge", "Ge", "Y", "Y", "Y", "Y", "Y", "Y", "N", "N", "N", "N", "N", "N", "N", "N", "Al", "Al", "Al", "Al", "Al", "Al", "Al", "Al", "N", "N", "N", "N", "N", "N", "N", "N", "Al", "Al", "Al", "Al", "Al", "Al", "Al", "Al", "N", "N", "N", "N", "N", "N", "N", "N", "Al", "Al", "Al", "Al", "Al", "Al", "Al", "Al", "N", "N", "N", "N", "N", "N", "N", "N", "Al", "Al", "Al", "Al", "Al", "Al", "Al", "Al", "N", "N", "N", "N", "N", "N", "N", "N", "Al", "Al", "Al", "Al", "Al", "Al", "Al", "Al", "N", "N", "N", "N", "N", "N", "N", "N", "Al", "Al", "Al", "Al", "Al", "Al", "Al", "Al", "N", "N", "N", "N", "N", "N", "N", "N", "Al", "Al", "Al", "Al", "Al", "Al", "Al", "Al", "N", "N", "N", "N", "N", "N", "N", "N", "Al", "Al", "Al", "Al", "Al", "Al", "Al", "Al", "N", "N", "N", "N", "N", "N", "N", "N", "Al", "Al", "Al", "Al", "Al", "Al", "Al", "Al", "Ge", "Ge", "Ge", "Y", "Y", "Y", "Y", "Y", "Y", "Ge", "Ge", "Ge", "Ge", "Ge", "Ge", "Y", "Y", "Y", "Y", "Y", "Y", "Ge", "Ge", "Ge", "Ge", "Ge", "Ge", "Y", "Y", "Y", "Y", "Y", "Y"], "cartesian_positions_angstrom": [[-8.875, -0.013, -14.501], [-0.528, -0.004, -14.497], [-4.708, 0.218, -14.447], [-10.904, 3.534, -14.09], [-6.872, 3.597, -13.948], [-2.53, 3.6, -13.935], [-10.903, 0.962, -12.599], [-6.901, 1.033, -12.618], [-2.511, 1.034, -12.624], [-4.716, 3.873, -12.144], [-0.373, 3.668, -12.062], [-9.007, 3.66, -12.061], [-10.872, 2.641, -10.43], [-0.014, 5.331, -10.344], [-9.305, 5.326, -10.347], [-6.169, 0.036, -10.31], [-7.762, 2.673, -10.287], [-3.147, 0.047, -10.301], [-1.556, 2.684, -10.268], [-4.658, 2.782, -10.13], [-0.013, 1.736, -9.706], [-9.308, 1.731, -9.71], [-10.874, 4.446, -9.707], [-7.686, 4.5, -9.658], [-1.633, 4.512, -9.646], [-6.191, 1.823, -9.65], [-3.124, 1.831, -9.642], [-4.654, 4.592, -9.515], [-12.416, 1.777, -7.797], [-9.326, 1.777, -7.801], [-10.87, 4.457, -7.804], [-7.757, 4.486, -7.765], [-1.561, 4.491, -7.757], [-6.216, 1.797, -7.74], [-3.101, 1.799, -7.733], [-4.659, 4.519, -7.666], [-10.871, 2.67, -7.191], [-9.324, 5.369, -7.193], [-12.416, 5.37, -7.188], [-7.775, 2.684, -7.186], [-1.542, 2.688, -7.183], [-4.659, 2.696, -7.16], [-6.228, 0.02, -7.128], [-3.092, 0.022, -7.124], [-9.322, -0.004, -5.288], [-10.869, 2.688, -5.288], [-6.222, 5.384, -5.244], [-7.776, 2.69, -5.28], [-3.097, 5.384, -5.242], [-4.66, 2.69, -5.259], [0.006, -0.003, -5.285], [-1.542, 2.69, -5.277], [-10.87, 4.479, -4.685], [0.004, 1.79, -4.684], [-7.772, 4.48, -4.678], [-9.321, 1.788, -4.685], [-4.659, 4.484, -4.676], [-6.217, 1.8, -4.676], [-1.545, 4.48, -4.677], [-3.101, 1.801, -4.675], [-10.871, 4.483, -2.781], [0.0, 1.793, -2.781], [-7.765, 4.483, -2.781], [-9.318, 1.793, -2.781], [-4.659, 4.483, -2.781], [-6.212, 1.793, -2.781], [-1.553, 4.483, -2.781], [-3.106, 1.793, -2.781], [-9.318, 0.0, -2.193], [-10.871, 2.69, -2.193], [-6.212, 5.38, -2.193], [-7.765, 2.69, -2.193], [-3.106, 5.38, -2.193], [-4.659, 2.69, -2.193], [0.0, 0.0, -2.193], [-1.553, 2.69, -2.193], [-9.318, 0.0, -0.294], [-10.871, 2.69, -0.294], [-6.212, 5.38, -0.294], [-7.765, 2.69, -0.294], [-3.106, 5.38, -0.294], [-4.659, 2.69, -0.294], [0.0, 0.0, -0.294], [-1.553, 2.69, -0.294], [-10.871, 4.483, 0.294], [0.0, 1.793, 0.294], [-7.765, 4.483, 0.294], [-9.318, 1.793, 0.294], [-4.659, 4.483, 0.294], [-6.212, 1.793, 0.294], [-1.553, 4.483, 0.294], [-3.106, 1.793, 0.294], [-10.871, 4.483, 2.193], [0.0, 1.793, 2.193], [-7.765, 4.483, 2.193], [-9.318, 1.793, 2.193], [-4.659, 4.483, 2.193], [-6.212, 1.793, 2.193], [-1.553, 4.483, 2.193], [-3.106, 1.793, 2.193], [-9.318, 0.0, 2.781], [-10.871, 2.69, 2.781], [-6.212, 5.38, 2.781], [-7.765, 2.69, 2.781], [-3.106, 5.38, 2.781], [-4.659, 2.69, 2.781], [0.0, 0.0, 2.781], [-1.553, 2.69, 2.781], [-9.317, 0.008, 4.688], [-10.869, 2.695, 4.681], [-6.219, 5.387, 4.681], [-7.768, 2.694, 4.681], [-3.106, 5.382, 4.684], [-4.664, 2.684, 4.668], [0.007, 0.007, 4.681], [-1.548, 2.684, 4.668], [-10.866, 4.484, 5.282], [0.007, 1.802, 5.282], [-7.769, 4.484, 5.283], [-9.318, 1.804, 5.29], [-4.67, 4.473, 5.247], [-6.219, 1.803, 5.282], [-1.542, 4.474, 5.247], [-3.106, 1.809, 5.265], [-4.668, 4.46, 7.126], [-1.543, 4.459, 7.126], [-10.87, 4.486, 7.184], [-7.767, 4.487, 7.184], [-3.107, 1.819, 7.168], [-9.317, 1.814, 7.197], [-12.415, 1.809, 7.191], [-6.221, 1.808, 7.192], [-3.105, 5.368, 7.635], [-6.194, 5.379, 7.732], [-0.018, 5.38, 7.731], [-9.319, 0.019, 7.768], [-1.544, 2.693, 7.792], [-4.669, 2.694, 7.792], [-10.862, 2.704, 7.821], [-7.773, 2.704, 7.821], [-3.105, 5.346, 9.463], [-6.145, 5.368, 9.602], [-0.068, 5.366, 9.601], [-9.319, 0.022, 9.648], [-10.86, 2.717, 9.763], [-7.776, 2.717, 9.763], [-1.548, 2.681, 9.76], [-4.666, 2.681, 9.759], [-3.107, 1.69, 10.215], [-10.899, 4.559, 10.25], [-7.738, 4.559, 10.249], [-4.595, 4.519, 10.248], [-1.617, 4.518, 10.248], [-12.391, 1.731, 10.338], [-6.246, 1.732, 10.34], [-9.318, 1.754, 10.445], [-3.12, 0.206, 12.328], [-11.336, 0.413, 12.413], [-7.316, 0.413, 12.413], [-11.325, 3.078, 13.451], [-7.327, 3.077, 13.452], [-3.122, 2.97, 13.431], [-5.211, 0.402, 14.472], [-1.026, 0.404, 14.46], [-9.326, 0.474, 14.563], [-9.328, 3.263, 15.637], [-1.039, 3.224, 15.568], [-5.197, 3.22, 15.576], [-7.237, 1.62, 16.278], [-11.427, 1.622, 16.273], [-3.115, 1.583, 16.232], [-7.25, 4.401, 17.448], [-11.417, 4.406, 17.438], [-3.112, 4.379, 17.416], [-9.341, 1.808, 18.469], [-1.057, 1.814, 18.458], [-5.167, 1.798, 18.459], [-9.354, 4.615, 19.642], [-1.052, 4.629, 19.639], [-5.162, 4.604, 19.635], [-7.255, 2.94, 20.21], [-11.418, 2.977, 20.24], [-3.104, 2.971, 20.238], [-7.259, 0.354, 21.4], [-11.424, 0.402, 21.471], [-3.098, 0.397, 21.467], [-9.336, 3.102, 22.381], [-1.046, 3.245, 22.435], [-5.181, 3.094, 22.377]]}}], "notes_on_the_results": {"notes": ["the search could add or remove atoms at the chemical potentials given, as if from a reservoir, and the interface energy includes what that gained; had the two crystals been their only source, with pure elements left over, the same cells would give 2.00 J/m², or less if those elements reacted in turn"]}, "run_times": ["structure search with the learned potential PET-MAD, 3 runs (183 to 191 atoms): 613 to 1,101 s each on 16 vCPUs (AMD EPYC, Intel Xeon).", "r²SCAN relaxation in our DFT code, 3 runs (183 to 191 atoms): 232 to 303 s each on 16 vCPUs (AMD EPYC).", "r²SCAN single point in our DFT code (191 atoms): 1,054 s on 16 vCPUs (Intel Xeon).", "r²SCAN single point in our DFT code, 2 runs (183 to 189 atoms): 115 to 173 s each on 16 vCPUs (AMD EPYC, Intel Xeon)."]}